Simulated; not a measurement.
{"formula": "LaCu2Ga", "space_group": "R-3m", "property": "orbital make-up of the electronic states", "method": {"name": "r²SCAN, with Löwdin's projections of the states", "program": "our DFT code", "known_error": "In our tests on 61 crystals, our DFT code and VASP agreed within 0.05 eV on a centre and 1 point on a share nine times in ten, but another choice of orbitals often changes a share by 10 to 60% of itself, and typically moves a centre by 0.1 eV, or by 0.3 for an early metal's d and 0.7 for a metal's p."}, "notes": ["Our DFT code projects the states on free atoms' orbitals, made orthogonal by Löwdin's method, and our own script averages over energy, so counts and shares are approximate.", "A shell's centre is the mean energy of the middle 80% of its filled states, over all its element's atoms, and its marks are the means around their 10% and 90% points. Its count includes its share of the bonds, so a formally empty shell has one too.", "Energies are from the Fermi level, and states are counted down to −12 eV, or −17 for La 5d, Ga 4s and Ga 4p. A shell may have gaps between its marks, so its centre is a mean and needn't be a level. Weight in a distant band can pull a mark far out, and the centre too.", "Densities of states are of both spins, and are converged to about 5%, except beside narrow peaks and in dips. Those at the Fermi level are averaged over about 0.1 eV, so beside a steep edge they take in its tail.", "The rest of the states lies in shells that aren't named, such as most elements' outer s, or in no orbital, as between the atoms. Most metals' empty p shells aren't projected on, so their neighbours' counts and shares take in part of that weight.", "The d shell of La is wide enough to take in part of the neighbours' states, so its weight in the filled states and at the Fermi level can be too high.", "The f shell of La is empty in the free atom, so its count is mixed in from other states, and its weight in the filled states and at the Fermi level depends much on the projection."], "structure": {"cell": {"a": 4.231, "c": 15.083}, "sites": [["La", "3a", 0, 0, 0], ["Cu", "6c", 0, 0, 0.1975], ["Ga", "3b", 0, 0, 0.5]], "relaxed_in": "r²SCAN", "starting_structure": "a calculated one from the Alexandria database"}, "values": {"filled_shells": {"La 5d": {"electrons_per_atom": 2.2, "centre_eV": -2.08, "lower_mark_eV": -5.9, "upper_mark_eV": -0.2}, "La 4f": {"electrons_per_atom": 0.2, "centre_eV": -1.88, "lower_mark_eV": -4.4, "upper_mark_eV": -0.2}, "Cu 3d": {"electrons_per_atom": 9.7, "centre_eV": -3.41, "lower_mark_eV": -4.3, "upper_mark_eV": -2.6}, "Ga 4s": {"electrons_per_atom": 1.2, "centre_eV": -6.95, "lower_mark_eV": -8.5, "upper_mark_eV": -2.4}, "Ga 4p": {"electrons_per_atom": 2.7, "centre_eV": -2.6, "lower_mark_eV": -5.3, "upper_mark_eV": -0.4}}, "states_at_the_fermi_level_per_eV_per_atom": 0.67, "mean_states_per_eV_per_atom_in_ranges_from_the_fermi_level": {"−1.5 to 0 eV": 0.52, "−0.3 to 0 eV": 0.56, "0 to 0.3 eV": 0.79, "0 to 1.5 eV": 0.61}, "shares_at_the_fermi_level_percent": {"La 5d": 50, "Ga 4p": 26, "Cu 3d": 9, "La 4f": 3, "Ga 4s": 1, "the rest": 10}, "states_at_the_fermi_level_per_eV_per_atom_of_its_element": {"La 5d": 1.34, "La 4f": 0.093, "Cu 3d": 0.12, "Ga 4s": 0.035, "Ga 4p": 0.69}}, "ground_state": {"method": "r²SCAN", "program": "our DFT code", "energy_above_hull_meV_per_atom": 46, "magnetic_order": "none"}, "notes_on_the_results": {"notes": ["Within 1.5 eV of the Fermi level the density of states, per eV and atom and averaged over about 0.1 eV, is highest (0.83) at +0.15 eV. It stays above half of that from −0.93 to +0.53 eV. Within 1.5 eV of the Fermi level it is lowest (0.33) at −1.05 eV."]}, "run_times": {"this_property": ["Our DFT code, r²SCAN single point with density of states (4 atoms, 10×10×10 k-mesh, 18×18×18 k-mesh for the density of states): 32 s on 4 vCPUs (AMD EPYC)."]}}